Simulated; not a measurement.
{"material": "I4₁md TaAs(101) on Pm-3m LaPd₃(110)", "family": "joints between two conductors", "design": {"substrate": "LaPd3", "film": "TaAs", "fit": 1}, "method": "One abrupt interface between two stoichiometric slabs in vacuum, at 0 K, with the film strained to the substrate. Indices are on the axes of each space group's standard setting. Each crystal was relaxed beforehand in r²SCAN+rVV10 in VASP. The learned potential PET-MAD ranked its faces and endings, and with D3 chose the arrangement, and but for magnetic metals and some other magnets set the film's thinning and inner displacements and each slab's far face, which DFT holds as they are. r²SCAN+rVV10 in our DFT code (PAW, 480 eV, dipole correction) relaxed up to 6 Å on each side of the interface, and the same atoms of each slab alone, for up to three pairs of endings. The values are those of the pair with the highest work of separation less the cost of its two cuts, which is the potential's less what the bare slabs gain in DFT.", "check_against_measurements": {"summary": "The works were compared with published values for 30 pairs. The 6 pairs of solid elements, whose values rest on estimated surface energies, were 0.27 J/m² off (root mean square), but the 24 of a metal on a carbide, nitride or boride, mostly measured as liquid drops and then raised by 28% (the median by which the solid metals' calculated surface energies exceed their liquids' measured surface tensions), were 1.3 J/m² too high on average, and their differences hardly beat predicting none (1.15 against 1.26 J/m²). The work functions of 41 faces, nearly all of elements, were 0.31 eV off, and 0.11 eV too low on average. Works between other compounds, and the distance, are unchecked. About a fifth of the library was added after this comparison: most of its magnets, ordered alloys and semimetals, every crystal of over 24 atoms, and those with Pr, Nd or a noble gas.", "properties": {"work of separation": {"bar": "missed, with an error in a change of 1.18 J/m², against a bar of 0.45 and 1.44 for predicting no change", "least_change_taken_as_resolved": "1.45 J/m²"}, "contact potential": {"bar": "missed, with an error in a change of 0.41 eV, against a bar of 0.30 and 0.82 for predicting no change", "least_change_taken_as_resolved": "0.45 eV"}}}, "warnings": ["Nothing tests how far the two crystals would react in time, or whether this interface could be grown. Other faces, endings or oxygen contents can give very different values."], "caution": "Some of these results are doubtful; see the notes after them.", "substrate": {"formula": "LaPd3", "space_group": "Pm-3m", "lattice_lengths_A": [4.184, 4.184, 4.184], "face": "(110)", "cells_in_the_ending": 1, "outer_planes_before_relaxing": "Pd₂, LaPd at 1.5 Å, Pd₂ at 3.0 Å", "on_the_relaxed_bare_face": "each element's outermost atom lies at a depth of 0.0 Å for Pd and 1.1 Å for La", "bare_work_function_eV": 4.23}, "film": {"formula": "TaAs", "space_group": "I4_1md", "lattice_lengths_A": [3.437, 3.437, 11.67], "face": "(101)", "cells_in_the_ending": 1, "outer_planes_before_relaxing": "As, Ta at 0.6 Å, Ta at 1.4 Å, As at 2.5 Å", "on_the_relaxed_bare_face": "each element's outermost atom lies at a depth of 0.0 Å for As and 0.7 Å for Ta", "note": "The lattice lengths are the unstrained crystal's, and the bare levels the strained film's.", "bare_work_function_eV": 4.66}, "fit": "6 cells of TaAs(101) on 5 of LaPd₃(110), with [010] along [1-1-2], in 123.8 Å² and 176 atoms; the film is strained by −0.6% and −0.7% in the plane and +0.6% along its normal", "values": {"work_of_separation_J_per_m2": 3.06, "shortest_distance_across_A": 2.46, "contact_potential_eV": 0.43}, "standard_errors": {}, "definitions": {"work_of_separation_J_per_m2": "The energy to part the interface into two relaxed slabs, with the film still strained.", "shortest_distance_across_A": "The shortest distance between an atom of the substrate and one of the film.", "contact_potential_eV": "The film's work function less the substrate's, on the bare faces that join."}, "search": ["the learned potential PET-MAD, with D3's dispersion, relaxed 64 placings of 6 pairs of endings, and has a work of separation of 3.12 J/m² for this one", "LaPd₃ ends, before relaxing and in one cell of its face, in Pd₂, LaPd at 1.5 Å, Pd₂ at 3.0 Å", "TaAs ends, before relaxing and in one cell of its face, in As, Ta at 0.6 Å, Ta at 1.4 Å, As at 2.5 Å"], "other_endings": ["in the same DFT with LaPd₃ ending in Pd, LaPd at 1.5 Å, Pd₂ at 3.0 Å (the cut goes through a plane of Pd₂, and leaves it partly filled, with Pd), which ranks 0.31 J/m² behind: contact potential +1.10 eV and work of separation 2.73 J/m², with a bare work function of 3.56 eV for LaPd₃ and As–Pd nearest across (its joined cell's furthest atom, of Pd, moved 2.89 Å; less sure, for a rearranged joined cell and a rearranged bare slab)", "in the same DFT with TaAs ending in As, As at 0.8 Å, Ta at 1.4 Å, Ta at 2.2 Å, which ranks 0.59 J/m² behind: contact potential +1.24 eV and work of separation 2.59 J/m², with a bare work function of 5.48 eV for TaAs and As–Pd nearest across (its joined cell's furthest atom, of Pd, moved 1.08 Å)"], "bonding": "shortest distance across 2.46 Å (As–Pd, the film's atom first); contacts within 1.17 times their covalent radii and 0.7 Å of both atoms' shortest: As–Pd 10.5 per nm² at 2.46–2.93 Å, Ta–Pd 16.2 per nm² at 2.50–3.20 Å, As–La 1.6 per nm² at 3.09–3.12 Å", "structure": {"cell_A": [[-8.368, 5.917, 0.0], [-4.184, -11.833, 0.0], [0.0, 0.0, 38.4]], "symbols": "La Pd Pd Pd La Pd Pd Pd La Pd Pd Pd La Pd Pd Pd La Pd Pd Pd La Pd Pd Pd La Pd Pd Pd La Pd Pd Pd La Pd Pd Pd La Pd Pd Pd La Pd Pd Pd La Pd Pd Pd La Pd Pd Pd La Pd Pd Pd La Pd Pd Pd La Pd Pd Pd La Pd Pd Pd La Pd Pd Pd La Pd Pd Pd La Pd Pd Pd As Ta Ta As As Ta Ta As As Ta Ta As As Ta Ta As As Ta Ta As As Ta Ta As As Ta Ta As As Ta Ta As As Ta Ta As As Ta Ta As As Ta Ta As As Ta Ta As As Ta Ta As As Ta Ta As As Ta Ta As As Ta Ta As As Ta Ta As As Ta Ta As As Ta Ta As As Ta Ta As As Ta Ta As As Ta Ta As As Ta Ta As As Ta Ta As", "substrate_atoms": 80, "positions_from_the_learned_potential_A": [[-8.36, -5.9, 7.05], [-8.37, -2.95, 7.27], [-6.27, -4.48, 8.48], [-6.27, -1.42, 8.48], [-8.37, -2.96, 10.07], [-8.36, -5.91, 9.96], [-6.28, -1.47, 11.51], [-6.28, -4.44, 11.51], [-8.34, -5.96, 13.03], [-8.34, -2.97, 12.98], [-6.27, -4.36, 14.41], [-6.34, -1.52, 14.54], [-8.47, -3.0, 15.98], [-8.39, -5.95, 16.03], [-6.44, -1.33, 17.58], [-6.18, -4.25, 17.13], [-8.36, 0.01, 7.05], [-8.37, 2.96, 7.27], [-6.27, 1.43, 8.48], [-10.46, -7.34, 8.48], [-8.37, 2.96, 10.07], [-8.36, 0.0, 9.96], [-10.46, -7.39, 11.51], [-6.28, 1.47, 11.51], [-8.36, 0.02, 13.04], [-8.38, 2.98, 13.02], [-6.34, 1.56, 14.42], [-6.13, 4.32, 14.51], [-8.59, 3.05, 16.04], [-8.48, -0.02, 15.99], [-10.29, -7.45, 17.41], [-6.49, 1.46, 17.16], [-4.18, -5.9, 7.05], [-4.18, -2.95, 7.27], [-2.09, -4.48, 8.48], [-2.09, -1.42, 8.48], [-4.19, -2.96, 10.07], [-4.18, -5.91, 9.96], [-2.09, -1.47, 11.51], [-2.09, -4.44, 11.51], [-4.19, -5.86, 12.97], [-4.19, -2.92, 13.07], [-2.11, -4.37, 14.5], [-2.13, -1.44, 14.4], [-4.03, -2.71, 16.25], [-4.17, -5.73, 15.8], [-2.03, 0.0, 16.93], [-2.25, -4.71, 17.62], [-4.18, 0.01, 7.05], [-8.37, -8.87, 7.27], [-2.09, 1.43, 8.48], [-6.27, -7.34, 8.48], [-8.37, -8.87, 10.07], [-4.18, 0.0, 9.96], [-6.28, -7.39, 11.51], [-2.09, 1.47, 11.51], [-4.25, 0.0, 12.97], [-8.33, -8.9, 13.06], [-2.11, 1.44, 14.43], [-6.26, -7.42, 14.46], [-8.08, -8.97, 16.25], [-4.48, 0.07, 15.88], [-6.08, -7.03, 17.25], [-5.34, -9.58, 18.19], [-4.18, -11.82, 7.05], [-4.18, -8.87, 7.27], [-10.46, -4.48, 8.48], [-10.46, -1.42, 8.48], [-4.19, -8.87, 10.07], [-12.55, -5.91, 9.96], [-10.46, -1.47, 11.51], [-10.46, -4.44, 11.51], [-8.33, 5.88, 12.91], [-4.21, -8.89, 12.94], [-10.39, -4.47, 14.4], [-10.47, -1.52, 14.3], [-4.16, -8.97, 15.76], [-12.28, -6.04, 15.72], [-10.66, -1.36, 16.99], [-11.04, -4.93, 17.74], [-7.38, -6.0, 31.35], [-6.85, 3.6, 30.03], [-9.01, -5.36, 29.38], [-8.73, -7.93, 28.83], [-6.86, -5.28, 27.88], [-10.37, -7.29, 26.84], [-8.49, -4.63, 25.99], [-8.17, -7.14, 25.45], [-6.29, -4.48, 24.63], [-9.81, -6.5, 23.52], [-7.92, -3.85, 22.71], [-7.64, -6.37, 22.08], [-6.5, 4.22, 21.32], [-9.4, -5.71, 20.16], [-5.31, 2.87, 19.5], [-7.19, -5.6, 18.94], [-4.6, -7.98, 31.35], [-4.06, 1.62, 30.03], [-6.22, -7.33, 29.38], [-5.94, -9.9, 28.83], [-4.07, -7.25, 27.88], [-7.58, -9.26, 26.84], [-5.7, -6.6, 25.99], [-5.38, -9.11, 25.45], [-3.5, -6.45, 24.63], [-7.02, -8.46, 23.53], [-5.17, -5.84, 22.71], [-4.83, -8.34, 22.11], [-3.65, 2.24, 21.35], [-6.47, -7.73, 20.15], [-2.6, 0.71, 19.55], [-4.11, -7.46, 18.88], [-5.29, -0.09, 31.35], [-8.95, -2.32, 30.03], [-6.92, 0.55, 29.38], [-6.64, -2.01, 28.83], [-4.77, 0.64, 27.88], [-8.28, -1.37, 26.84], [-6.4, 1.29, 25.99], [-6.08, -1.22, 25.45], [-4.2, 1.44, 24.63], [-7.71, -0.57, 23.54], [-5.86, 2.09, 22.69], [-5.52, -0.43, 22.12], [-8.48, -1.72, 21.36], [-7.16, 0.19, 20.18], [-7.2, -3.01, 19.46], [-4.94, 0.37, 18.75], [-10.17, -4.03, 31.35], [-1.28, -0.35, 30.03], [-3.43, -9.31, 29.38], [-11.52, -5.96, 28.83], [-9.65, -3.31, 27.88], [-4.79, -11.23, 26.84], [-11.28, -2.66, 25.99], [-10.96, -5.17, 25.45], [-9.08, -2.5, 24.63], [-4.23, -10.43, 23.53], [-10.72, -1.86, 22.69], [-10.38, -4.38, 22.18], [-0.82, 0.26, 21.35], [-3.55, -9.65, 20.25], [-8.08, 5.02, 19.34], [-9.69, -3.31, 18.89], [-2.5, -2.06, 31.35], [-6.16, -4.29, 30.03], [-4.13, -1.42, 29.38], [-3.85, -3.98, 28.83], [-1.98, -1.34, 27.88], [-5.49, -3.34, 26.84], [-3.61, -0.69, 25.99], [-3.29, -3.19, 25.45], [-1.41, -0.53, 24.63], [-4.92, -2.54, 23.53], [-3.05, 0.1, 22.7], [-2.74, -2.4, 22.12], [-5.69, -3.71, 21.37], [-4.4, -1.77, 20.18], [-4.6, -4.95, 19.38], [-2.2, -1.74, 18.71], [-8.08, 1.89, 31.35], [-3.37, -6.27, 30.03], [-1.34, -3.39, 29.38], [-9.43, -0.04, 28.83], [-7.56, 2.61, 27.88], [-2.7, -5.32, 26.84], [-9.19, 3.26, 25.99], [-8.87, 0.75, 25.45], [-6.99, 3.41, 24.63], [-2.15, -4.52, 23.53], [-8.65, 4.04, 22.72], [-8.33, 1.53, 22.13], [-3.0, -5.65, 21.35], [-1.66, -3.8, 20.19], [-10.01, -0.82, 19.48], [-7.79, 2.42, 18.99]], "relaxed_positions_A": [[-8.36, -5.9, 7.05], [-8.37, -2.95, 7.27], [-6.27, -4.48, 8.48], [-6.27, -1.42, 8.48], [-8.37, -2.96, 10.07], [-8.36, -5.91, 9.96], [-6.28, -1.47, 11.51], [-6.28, -4.44, 11.51], [-8.33, -5.95, 13.0], [-8.33, -2.96, 12.97], [-6.27, -4.39, 14.47], [-6.33, -1.49, 14.55], [-8.51, -3.04, 15.94], [-8.45, -5.96, 15.95], [-6.52, -1.46, 17.67], [-6.26, -4.23, 17.26], [-8.36, 0.01, 7.05], [-8.37, 2.96, 7.27], [-6.27, 1.43, 8.48], [-10.46, -7.34, 8.48], [-8.37, 2.96, 10.07], [-8.36, 0.0, 9.96], [-10.46, -7.39, 11.51], [-6.28, 1.47, 11.51], [-8.37, 0.01, 13.03], [-8.39, 2.97, 13.02], [-6.32, 1.55, 14.44], [-6.18, 4.33, 14.47], [-8.54, 3.11, 16.03], [-8.49, -0.04, 15.96], [-10.29, -7.28, 17.6], [-6.46, 1.36, 17.13], [-4.18, -5.9, 7.05], [-4.18, -2.95, 7.27], [-2.09, -4.48, 8.48], [-2.09, -1.42, 8.48], [-4.19, -2.96, 10.07], [-4.18, -5.91, 9.96], [-2.09, -1.47, 11.51], [-2.09, -4.44, 11.51], [-4.2, -5.88, 13.0], [-4.2, -2.93, 13.04], [-2.11, -4.38, 14.53], [-2.14, -1.45, 14.43], [-4.11, -2.78, 16.12], [-4.17, -5.77, 15.91], [-1.91, -0.15, 17.07], [-2.34, -4.74, 17.8], [-4.18, 0.01, 7.05], [-8.37, -8.87, 7.27], [-2.09, 1.43, 8.48], [-6.27, -7.34, 8.48], [-8.37, -8.87, 10.07], [-4.18, 0.0, 9.96], [-6.28, -7.39, 11.51], [-2.09, 1.47, 11.51], [-4.25, 0.01, 12.98], [-8.32, -8.9, 13.05], [-2.1, 1.41, 14.53], [-6.26, -7.45, 14.47], [-8.23, -8.94, 16.19], [-4.38, 0.05, 15.94], [-6.23, -6.96, 17.21], [-5.88, -9.52, 18.31], [-4.18, -11.82, 7.05], [-4.18, -8.87, 7.27], [-10.46, -4.48, 8.48], [-10.46, -1.42, 8.48], [-4.19, -8.87, 10.07], [-12.55, -5.91, 9.96], [-10.46, -1.47, 11.51], [-10.46, -4.44, 11.51], [-8.36, 5.9, 12.92], [-4.23, -8.88, 12.99], [-10.42, -4.41, 14.33], [-10.49, -1.52, 14.34], [-4.2, -8.97, 15.94], [-12.17, -5.95, 15.72], [-10.59, -1.36, 17.08], [-11.83, -5.17, 18.2], [-7.68, -6.1, 31.44], [-7.15, 3.5, 30.12], [-9.31, -5.46, 29.47], [-9.03, -8.02, 28.92], [-7.16, -5.38, 27.97], [-10.67, -7.38, 26.93], [-8.79, -4.72, 26.08], [-8.47, -7.23, 25.54], [-6.59, -4.57, 24.72], [-10.12, -6.6, 23.6], [-8.22, -3.94, 22.8], [-7.96, -6.44, 22.17], [-6.75, 4.12, 21.4], [-9.64, -5.83, 20.15], [-5.69, 2.78, 19.53], [-7.42, -5.65, 18.98], [-4.89, -8.07, 31.44], [-4.36, 1.53, 30.12], [-6.52, -7.43, 29.47], [-6.24, -10.0, 28.92], [-4.37, -7.35, 27.97], [-7.88, -9.35, 26.93], [-6.0, -6.7, 26.08], [-5.68, -9.2, 25.54], [-3.8, -6.54, 24.72], [-7.34, -8.57, 23.59], [-5.48, -5.91, 22.8], [-5.14, -8.4, 22.23], [-3.91, 2.14, 21.33], [-6.73, -7.73, 20.27], [-2.81, 0.47, 19.58], [-4.46, -7.48, 18.95], [-5.59, -0.18, 31.44], [-9.24, -2.42, 30.12], [-7.21, 0.46, 29.47], [-6.93, -2.11, 28.92], [-5.06, 0.54, 27.97], [-8.57, -1.46, 26.93], [-6.7, 1.19, 26.08], [-6.38, -1.32, 25.54], [-4.5, 1.35, 24.72], [-8.0, -0.68, 23.61], [-6.11, 2.0, 22.77], [-5.8, -0.52, 22.24], [-8.78, -1.83, 21.43], [-7.43, 0.06, 20.33], [-7.59, -3.06, 19.49], [-5.24, 0.27, 18.96], [-10.47, -4.13, 31.44], [-1.57, -0.44, 30.12], [-3.73, -9.4, 29.47], [-11.81, -6.05, 28.92], [-9.95, -3.4, 27.97], [-5.09, -11.33, 26.93], [-11.58, -2.75, 26.08], [-11.26, -5.26, 25.54], [-9.38, -2.6, 24.72], [-4.53, -10.54, 23.6], [-11.02, -1.96, 22.78], [-10.68, -4.48, 22.19], [-1.07, 0.17, 21.38], [-3.89, -9.62, 20.32], [-8.47, 4.55, 19.53], [-10.06, -3.46, 18.78], [-2.8, -2.15, 31.44], [-6.45, -4.39, 30.12], [-4.43, -1.51, 29.47], [-4.14, -4.08, 28.92], [-2.28, -1.43, 27.97], [-5.79, -3.44, 26.93], [-3.91, -0.78, 26.08], [-3.59, -3.29, 25.54], [-1.71, -0.63, 24.72], [-5.23, -2.65, 23.6], [-3.32, 0.03, 22.76], [-3.03, -2.49, 22.22], [-6.03, -3.79, 21.4], [-4.69, -1.88, 20.3], [-4.84, -5.01, 19.46], [-2.55, -2.0, 18.71], [-8.38, 1.79, 31.44], [-3.66, -6.36, 30.12], [-1.64, -3.48, 29.47], [-9.72, -0.13, 28.92], [-7.85, 2.51, 27.97], [-3.0, -5.41, 26.93], [-9.49, 3.16, 26.08], [-9.17, 0.66, 25.54], [-7.28, 3.32, 24.72], [-2.44, -4.61, 23.62], [-8.92, 3.96, 22.8], [-8.59, 1.44, 22.25], [-3.3, -5.73, 21.45], [-1.91, -3.9, 20.36], [-10.39, -1.01, 19.61], [-8.14, 2.07, 18.91]], "largest_force_eV_per_A": 0.06}, "notes_on_the_results": {"warnings": ["TaAs has few states at its Fermi level, which its faces, strain or doping can therefore move, and it's calculated without spin–orbit coupling.", "The joined cell has rearranged, moving an atom of Pd in LaPd₃ by 1.7 Å, and another search could end elsewhere."]}, "run_times": ["structure search with the learned potential PET-MAD and D3 (176 atoms): 527 s on 16 vCPUs (AMD EPYC).", "r²SCAN+rVV10 relaxation of a slab in our DFT code, 7 runs (80 to 176 atoms): 67 to 2,634 s each on 16 vCPUs (AMD EPYC, Intel Xeon).", "r²SCAN+rVV10 single point of a slab in our DFT code, 3 runs (176 atoms): 527 to 717 s each on 60 vCPUs (AMD EPYC, Intel Xeon).", "r²SCAN+rVV10 single point of a slab in our DFT code, 4 runs (80 to 96 atoms): 105 to 347 s each on 16 vCPUs (AMD EPYC)."]}